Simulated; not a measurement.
{"fragment": "cyclo[CCCH2CHCHCHCH2CH]", "formula": "C8H8", "face": "Rh(211)", "about": "Part of a network of reactions for the thermal atomic layer deposition of Rh on itself. The slab was cut from the crystal at rev-vdW-DF2's lattice (a = 3.811 Å), and is 8.4 Å thick, with its lowest 50% of atoms held. It has (111) terraces three atoms wide, between (100) steps. In rev-vdW-DF2's tests of this slab with Cl, CO and an adatom, a finer k-mesh than the energies' moved an energy of adsorption by up to 0.02 eV (1.3%), a wider cell (where the site was the same) by 0.006 eV (0.4%), and more held layers by 0.03 eV (1.7%), where the percentages are of those energies' mean size. The clean slab has no moment in rev-vdW-DF2, but r²SCAN+rVV10 has a magnetic state that is 2 meV an atom lower, which isn't used.", "method": "Plane-wave PAW DFT. rev-vdW-DF2 made the structures and vibrations, from starts that learned potentials proposed, and r²SCAN+rVV10, optB88-vdW and RPBE are single points on those structures. optB88-vdW is close kin to rev-vdW-DF2, so their agreement shows little, and RPBE has no dispersion, so it binds large fragments too weakly. A star marks what is adsorbed. Each fragment is alone in its cell on a clean face, where a film that grows is crowded and rough. Energies are electronic, with no zero-point energy unless they say so. The slab is Rh72, with its lowest 36 atoms held, in a cell of 1.07 nm² by 25 Å, with a dipole correction. Its k-mesh is 2×2 shifted for structures and 3×3 for energies, which are extrapolated from a Gaussian smearing of 0.2 eV. Each energy had a search for lower electronic states. rev-vdW-DF2's also tested for a magnet, and the other methods have spin only where it found one. Free molecules and solids were relaxed in rev-vdW-DF2 too, in cells and meshes of their own, and each method has one cutoff for them and the slab. Atoms count as bonded within 1.22 times the sum of their covalent radii plus 0.1 Å, and hollows of different stacking aren't told apart. Wavenumbers are with the slab held still, so by the reduced mass the stretch of a bond to one of its atoms is too low, by up to about half where that atom is much the lighter.", "search": "The learned potential PET-MAD relaxed 112 starts, which were made by docking it at random sites. It then tried 96 changes to the lowest. Another learned potential relaxed 144 more starts. DFT relaxed 5 of the proposed structures.", "known_errors": ["Against 9 binding energies of H, O and small molecules on Ru, Rh and Ir, derived from measurements, the mean absolute error was 0.33 eV (29% of the mean size) in rev-vdW-DF2, 0.49 (43%) in r²SCAN+rVV10, 0.33 (29%) in optB88-vdW and 0.29 (25%) in RPBE. In rev-vdW-DF2, all of them were too strong. RPBE's error is mostly that of NH₃ and two alkanes, which it binds too weakly or not at all. In rev-vdW-DF2, 7 differences between them of over 0.2 eV (0.61 on average) were 25% off, and 100% had the right sign. So rev-vdW-DF2 missed our pass mark (0.2 eV and 25%, with differences under 50% off and 85% right in sign). Trends between faces are barely tested. No measured case had a halogen, a precursor or a large ligand, or was on Mo or a compound.", "A random 75 early fragments were searched again, about three times as hard and from another seed. In rev-vdW-DF2 that found a state over 0.1 eV lower (3% of a mean formation energy) in 6 of them, by at most 0.8 eV. The larger ones among them had had about 50 to 65 starts on PET-MAD, where later ones have 112."], "first_starts_that_became_something_else_on_PET-MAD": {"cyclo[CCCH2CHCCHCH2CH]* + H*": 4, "cyclo[CCCCH2CHCHCHCH2]* + H*": 4, "cyclo[CCCH2CCHCHCH2CH]* + H*": 2, "cyclo[CCCH2CHCHCCH2CH]* + H*": 1, "others": 3}, "formation_energy_eV": {"reaction": "8 CH4(g) → cyclo[CCCH2CHCHCHCH2CH]* + 12 H2(g)", "rev-vdW-DF2": 6.75, "r²SCAN+rVV10": 7.52, "optB88-vdW": 6.87, "RPBE": 9.8, "range": "3.05 eV, 39% of their mean size (0.77 eV without RPBE)", "signs": "agree"}, "in_rev-vdW-DF2": {"bonded": "C to 2 Rh (×2); C to 1 Rh (×4)", "bonds_to_the_slab_Å": {"C1–Rh(s)": [2.0, 2.27], "C2–Rh(s)": [2.07, 2.12], "C6–Rh(s)": [2.16], "C8–Rh(s)": [2.18], "C10–Rh(s)": [2.18], "C15–Rh(s)": [2.17]}, "own_bonds_Å": {"C1–C2": 1.42, "C2–C3": 1.52, "C3–C6": 1.53, "C6–C8": 1.43, "C8–C10": 1.46, "C10–C12": 1.53, "C1–C15": 1.43, "C12–C15": 1.51}, "bader_charge_e": -0.39, "bader_charges_e": {"C1": -0.21, "C2": -0.18, "C3": 0.06, "C6": -0.1, "C8": -0.09, "C10": -0.08, "C12": 0.06, "C15": -0.07}, "work_function_eV": {"clean": 5.15, "with_it": 4.31}, "d_band_centre_of_the_bonded_atoms_when_clean_eV": -1.76, "largest_move_of_a_slab_atom_Å": 0.21, "wavenumbers_cm-1": "102 136 156 236 273 283 305 343 364 372 398 484 559 569 665 683 748 759 803 826 831 854 911 941 977 1005 1059 1089 1126 1157 1194 1233 1245 1287 1316 1355 1375 1393 1421 1429 2895 2920 2949 2982 2990 2993 3010 3027", "poses_and_their_eV_above_it_on_the_structures_mesh": [["C to 2 Rh (×2); C to 1 Rh (×4)", 0.0], ["C to 2 Rh (×3); C to 1 Rh (×3)", 0.1], ["C to 2 Rh (×2); C to 1 Rh (×4)", 0.25], ["C to 2 Rh (×2); C to 1 Rh (×4)", 0.3]], "structure_Å": "C1 0.00 0.00 0.51; C2 1.30 -0.57 0.55; C3 1.85 -1.27 1.78; H4 2.93 -1.43 1.66; H5 1.72 -0.63 2.67; C6 1.20 -2.64 1.96; H7 1.90 -3.41 2.32; C8 -0.18 -2.94 2.18; H9 -0.40 -3.96 2.50; C10 -1.31 -2.02 2.24; H11 -2.24 -2.50 2.55; C12 -1.13 -0.58 2.74; H13 -2.03 -0.27 3.29; H14 -0.26 -0.45 3.41; C15 -1.06 0.21 1.45; H16 -1.64 1.14 1.36; Rh(s) -0.38 0.31 -1.43; Rh(s) -1.75 -1.42 0.19; Rh(s) 1.72 -1.44 -1.28; Rh(s) 2.06 1.09 -0.53; Rh(s) 0.33 -3.24 0.08"}, "run_times": ["a search for a fragment's poses with the learned potential PET-MAD (88 atoms): 801 s on 16 vCPUs (AMD EPYC).", "relaxations with a learned potential, and not DFT (88 atoms): 21 s on one shared H100.", "rev-vdW-DF2 relaxation of a slab, 6 runs (72 to 88 atoms): 34 to 396 s each on 16 vCPUs (AMD EPYC, Intel Xeon).", "rev-vdW-DF2 single point on a slab, with a search for lower electronic states, 3 runs (72 to 88 atoms): 25 to 531 s each on 16 vCPUs (AMD EPYC, Intel Xeon).", "r²SCAN+rVV10 single point on a slab, with a search for lower electronic states, 2 runs (72 to 88 atoms): 122 to 293 s each on 16 vCPUs (AMD EPYC, Intel Xeon).", "optB88-vdW single point on a slab, with a search for lower electronic states, 2 runs (72 to 88 atoms): 38 to 58 s each on 16 vCPUs (AMD EPYC).", "RPBE single point on a slab, with a search for lower electronic states, 2 runs (72 to 88 atoms): 29 to 45 s each on 16 vCPUs (AMD EPYC).", "rev-vdW-DF2 force constants of an adsorbate by finite differences in the DFT code, 3 runs (88 atoms): 620 to 1,373 s each on 16 vCPUs (AMD EPYC, Intel Xeon)."]}